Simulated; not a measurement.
{"step": "Ti(CH3)Cl3* + AlCl3* → Ti(CH3)Cl2* + AlCl4*", "face": "γ-TiAl(110)", "about": "Part of a network of reactions for the thermal atomic layer deposition of TiAl on itself. The slab was cut from the crystal at rev-vdW-DF2's lattice (a = 2.808, c = 4.064 Å), and is 8.4 Å thick, with its lowest 57% of atoms held and Al outermost. Its indices are those of the usual four-atom cell, whose a is √2 times that one. In rev-vdW-DF2 it had the lowest surface energy, by only 1 to 3%, of 8 endings of 5 low-index faces that aren't polar, each in its smallest cell, at chemical potentials midway between those of the film's equilibria with its two neighbouring solids. In rev-vdW-DF2's tests of this slab with Cl, CO and an adatom, a finer k-mesh than the energies' moved an energy of adsorption by up to 0.02 eV (1.3%), a wider cell (where the site was the same) by 0.02 eV (1.4%), and more held layers by 0.09 eV (6.0%), where the percentages are of those energies' mean size. The film is taken to be this form of the crystal, though it may grow in another, or be amorphous. The clean slab has no moment in rev-vdW-DF2, but r²SCAN+rVV10 has a magnetic state that is 5 meV an atom lower, which isn't used.", "method": "Plane-wave PAW DFT in our DFT code. rev-vdW-DF2 made the structures and vibrations, from starts that learned potentials proposed, and r²SCAN+rVV10, optB88-vdW and RPBE are single points on those structures. optB88-vdW is close kin to rev-vdW-DF2, so their agreement shows little, and RPBE has no dispersion, so it binds large fragments too weakly. A star marks what is adsorbed. Each fragment is alone in its cell on a clean face, where a film that grows is crowded and rough. Energies are electronic, with no zero-point energy unless they say so. The slab is Al48Ti36, with its lowest 48 atoms held, in a cell of 1.37 nm² by 25 Å, with a dipole correction. Its k-mesh is 2×2 shifted for structures and 3×3 for energies, which are extrapolated from a Gaussian smearing of 0.2 eV. Each energy had a search for lower electronic states. rev-vdW-DF2's also tested for a magnet, and the other methods have spin only where it found one. Wavenumbers are with the slab held still, so by the reduced mass the stretch of a bond to one of its atoms is too low, by up to about half where that atom is much the lighter. Reactants and products are each at their lowest found, and apart, from runs that aren't among those timed here. For a metal complex that any cycle doses, a whole silane, H2, O2, O3 and N2O, that is only among the forms in which it lands from the gas. Atoms count as bonded within 1.22 times the sum of their covalent radii plus 0.1 Å, and hollows of different stacking aren't told apart.", "search": "The learned potential PET-MAD began 36 scans and 80 guesses with the bonds half made, and refined the lowest, which it also tried at 24 other places. Another learned potential climbed from 32 copies of the lowest tops. DFT tried 3 of the lowest paths, and a lower one may exist. Moves between sites and conformers are taken to be faster than the step. One calculator jumped between all these structures, which is the likely cause of any warning on its trajectory's energy.", "known_errors": ["Against 15 barriers of small molecules on Ru, Rh, Ir and NiAl, derived from measurements (three are those of functionals that match molecular beams, one of them RPBE), the mean absolute error was 0.41 eV (46% of the mean size) in rev-vdW-DF2, 0.50 (55%) in r²SCAN+rVV10, 0.35 (39%) in optB88-vdW and 0.16 (18%) in RPBE. On average rev-vdW-DF2 put the 7 from the gas 0.56 eV (77%) too low, the 5 splittings on the surface 0.29 eV (31%) too low and the 3 recombinations 0.28 eV (22%) too high. In rev-vdW-DF2, 29 differences between them of over 0.2 eV (0.87 on average) were 58% off, and 86% had the right sign. So rev-vdW-DF2 missed our pass mark (0.2 eV and 25%, with differences under 50% off and 85% right in sign). RPBE met it. Trends between faces are barely tested. No measured case had a halogen, a precursor or a large ligand, or was on Mo or a silicide.", "In all 26 whole reactions that were checked against tabulated enthalpies (of metal halides, carbonyls and RuO₄), all four methods put the way from the gaseous precursor to the film too far uphill, by a mean 1.6 to 1.9 eV a molecule (47% to 57% of the mean size). Their spread doesn't show this error, and how it's shared among the steps is unknown.", "A random 162 steps were searched again on PET-MAD alone, about three times as hard and from another seed. In rev-vdW-DF2 its top was over 0.1 eV lower (about 14% of a typical barrier) in 24, and that much higher in 11. Only 10 of the lower ones were converged saddles that lead to the products, and those were at most 0.5 eV lower.", "As a test of the program alone, VASP made r²SCAN+rVV10 single points on the same structures for 1099 steps of smaller fragments without spin. Its barriers differed from our DFT code's by a mean 0.004 eV (0.6% of their mean size), and by at most 0.03."], "outcome": "The top is a saddle that was converged on DFT's forces, with a negative curvature along its mode. DFT relaxations from its two sides gave the structures before and after it. Those could stop at 0.05 eV/Å, so either may be a shelf and no true minimum.", "top_above_the_reactants_eV": {"rev-vdW-DF2": 0.72, "r²SCAN+rVV10": 0.79, "optB88-vdW": 0.73, "RPBE": 0.9, "range": "0.18 eV, 23% of their mean size (0.07 eV without RPBE)"}, "reaction_energy_eV": {"rev-vdW-DF2": 0.73, "r²SCAN+rVV10": 0.82, "optB88-vdW": 0.75, "RPBE": 0.7, "range": "0.12 eV, 16% of their mean size (0.09 eV without RPBE)", "signs": "agree"}, "rates": {"about": "By transition-state theory, at kT/h over the highest in free energy of the top and the two sides, with no tunnelling, diffusion or count of equivalent paths. Where two fragments meet, a constant is per site, and is to be multiplied by both coverages. The adsorbate's atoms vibrate harmonically on a rigid slab, with imaginary modes and those under 50 cm⁻¹ raised to that, which understates the entropy of what is loosely bound.", "°C": [200, 300, 400], "forward": {"rev-vdW-DF2_zero_point_change_to_the_top_eV": -0.02, "rev-vdW-DF2_prefactor_over_the_top_at_300_°C_per_s": "3.6e+12", "log10_rate_constant_per_s": {"rev-vdW-DF2": [5.0, 6.4, 7.3], "r²SCAN+rVV10": [4.3, 5.8, 6.8], "optB88-vdW": [5.0, 6.3, 7.3], "RPBE": [3.2, 4.8, 6.0], "range": [1.8, 1.6, 1.3], "range_without_RPBE": [0.7, 0.6, 0.5]}}, "backward": {"rev-vdW-DF2_zero_point_change_to_the_top_eV": 0.0, "rev-vdW-DF2_prefactor_over_the_top_at_300_°C_per_s": "2.2e+12", "log10_rate_constant_per_s": {"rev-vdW-DF2": [12.4, 12.4, 12.4], "r²SCAN+rVV10": [12.6, 12.6, 12.5], "optB88-vdW": [12.5, 12.5, 12.5], "RPBE": [10.1, 10.5, 10.8], "range": [2.5, 2.1, 1.7], "range_without_RPBE": [0.2, 0.2, 0.1]}}}, "in_rev-vdW-DF2": {"apart": {"Ti(CH3)Cl3*": "Ti to 4 Al and 1 Ti; C to 1 Al; Cl to 1 Al (×3)", "AlCl3*": "Al to 4 Al and 1 Ti; Cl to 1 Al (×2)", "AlCl4*": "Al to 4 Al and 1 Ti; Cl to 1 Al (×4)", "Ti(CH3)Cl2*": "Ti to 4 Al and 1 Ti; C to 1 Al; Cl to 1 Al (×2)"}, "along_the_path": {"before": {"eV_against_the_top_on_the_structures_mesh": -0.53, "parting_Ti1–Cl8_Å": 2.41, "forming_Cl8–Al9_Å": 3.45, "bonded": "Ti to 4 Al and 1 Ti; C to 1 Al; Cl to 1 Al (×6); Al to 4 Al and 1 Ti"}, "top": {"eV_against_the_top_on_the_structures_mesh": 0.0, "parting_Ti1–Cl8_Å": 3.27, "forming_Cl8–Al9_Å": 2.38, "bonded": "Ti to 4 Al and 1 Ti; C to 1 Al; Cl to 1 Al (×6); Al to 4 Al and 1 Ti"}, "after": {"eV_against_the_top_on_the_structures_mesh": -0.23, "parting_Ti1–Cl8_Å": 3.62, "forming_Cl8–Al9_Å": 2.28, "bonded": "Ti to 4 Al and 1 Ti; C to 1 Al; Cl to 1 Al (×5); Al to 4 Al and 1 Ti; Cl to 2 Al"}}, "at_the_top": {"bonds_to_the_slab_Å": {"Ti1–Ti(s)": [2.7], "Ti1–Al(s)": [2.7, 2.91, 2.93, 3.04], "C2–Al(s)": [2.17], "Cl6–Al(s)": [2.42], "Cl7–Al(s)": [2.48], "Cl8–Al(s)": [2.46], "Al9–Ti(s)": [2.72], "Al9–Al(s)": [2.81, 2.85, 2.89, 2.98], "Cl10–Al(s)": [2.44], "Cl11–Al(s)": [2.25], "Cl12–Al(s)": [2.34]}, "own_bonds_Å": {"Ti1–C2": 2.29, "Ti1–Cl6": 2.38, "Ti1–Cl7": 2.36, "Cl8–Al9": 2.38, "Al9–Cl10": 2.32, "Al9–Cl12": 2.45}, "bader_charge_e": -3.1, "bader_charges_e": {"Ti1": 1.15, "C2": -0.71, "Cl6": -0.74, "Cl7": -0.73, "Cl8": -0.84, "Al9": 1.24, "Cl10": -0.85, "Cl11": -0.83, "Cl12": -0.86}, "work_function_eV": {"clean": 4.29, "with_it": 4.82}, "d_band_centre_of_the_bonded_atoms_when_clean_eV": 1.13, "largest_move_of_a_slab_atom_Å": 0.21, "wavenumbers_cm-1": "65i 51 59 68 72 88 104 110 124 138 145 147 156 160 165 174 176 179 205 237 244 259 280 289 306 344 348 396 583 645 1203 1353 1385 2853 2937 3012", "structure_Å": "Ti1 0.00 0.00 1.50; C2 1.62 -1.42 2.26; H3 1.24 -2.44 2.43; H4 2.72 -1.43 2.37; H5 1.30 -0.80 3.13; Cl6 -1.59 -1.53 2.40; Cl7 1.18 1.82 2.43; Cl8 -2.70 1.55 2.50; Al9 -4.14 3.15 1.51; Cl10 -5.76 4.48 2.50; Cl11 -6.04 1.24 2.42; Cl12 -2.46 4.72 2.37; Ti(s) -0.13 0.16 -1.19; Al(s) 1.98 -1.24 0.14; Al(s) -2.23 -1.26 0.08; Al(s) 1.99 1.59 0.10; Al(s) -2.22 1.53 0.09; Ti(s) -4.21 2.98 -1.20; Al(s) -6.27 1.54 0.20; Al(s) -2.07 4.41 0.09; Al(s) -6.28 4.41 0.12"}}, "notes": ["Past the top further bonds part, to give Ti(CH3)Cl2* + AlCl3* + Cl*, so the path doesn't end at the equation's products, and any backward rate follows only from detailed balance."], "doubts": ["Some of these results are doubtful; see the notes after them."], "notes_on_the_results": {"doubts": ["Ti(CH3)Cl2* has a moment, but r²SCAN+rVV10 would make the whole slab a magnet. So that method ran without spin, and its energy includes rev-vdW-DF2's change with spin, of -0.01 eV.", "Ti(CH3)Cl2* has a moment in RPBE that differs from rev-vdW-DF2's by over 2 μB, so that energy may include the slab's own magnetism."]}, "run_times": ["a search for a fragment's poses with the learned potential PET-MAD (92 atoms): 930 s on 16 vCPUs (AMD EPYC).", "a search for a step's saddles with the learned potential PET-MAD (96 atoms): 2,969 s on 16 vCPUs (AMD EPYC).", "rev-vdW-DF2 search for a saddle and its ends in our DFT code, with the learned potential PET-MAD choosing the steps, 2 runs (96 atoms): 1,260 to 1,411 s each on 16 vCPUs (AMD EPYC, Intel Xeon).", "rev-vdW-DF2 relaxation of a slab in our DFT code (84 atoms): 24 s on 16 vCPUs (AMD EPYC).", "rev-vdW-DF2 single point on a slab in our DFT code, with a search for lower electronic states, 3 runs (84 to 96 atoms): 22 to 454 s each on 16 vCPUs (AMD EPYC).", "r²SCAN+rVV10 single point on a slab in our DFT code, with a search for lower electronic states, 2 runs (84 to 96 atoms): 85 to 246 s each on 16 vCPUs (AMD EPYC, Intel Xeon).", "optB88-vdW single point on a slab in our DFT code, with a search for lower electronic states, 2 runs (84 to 96 atoms): 35 to 49 s each on 16 vCPUs (AMD EPYC).", "RPBE single point on a slab in our DFT code, with a search for lower electronic states, 2 runs (84 to 96 atoms): 26 to 43 s each on 16 vCPUs (AMD EPYC).", "searches for saddles and their ends with a learned potential, and not DFT (96 atoms): 10 s on one shared H100.", "rev-vdW-DF2 force constants of an adsorbate by finite differences in our DFT code, 2 runs (96 atoms): 629 to 2,018 s each on 16 vCPUs (AMD EPYC, Intel Xeon)."]}